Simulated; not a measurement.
{"formula": "CsAuPuS3", "space_group": "Cmcm", "property": "magnetic ground state among collinear orders", "method": {"name": "r²SCAN+rVV10", "program": "dft", "known_error": "On compounds of Ce, Yb and the actinides in our tests, it told rightly whether a magnet has a net moment or is an antiferromagnet in 29 of 41, and gave moments to 30 of 43 that have no magnetic order."}, "notes": ["The moments are spins alone, and a site's is that within a sphere whose radius is about 0.4 of its atom's shortest bond.", "A label such as S1 counts that element's sites, in the structure's order.", "A partly filled 5f shell has several states in r²SCAN, and a calculation can end in one that is up to 0.1 eV per atom above the lowest, with another gap and another ranking of the magnetic orders.", "The moments on plutonium are the spins alone, without the orbital moment, which opposes the spin and is usually as large or larger. The real moments on plutonium, and their order, may be quite different, or they may vanish. With five 5f electrons plutonium's real moment is about 1 μB at most, and with six it is zero, so a larger spin here doesn't mean a larger real moment.", "r²SCAN puts the filled 5f levels of plutonium too high and the empty ones too low, so the real gap may be much wider than r²SCAN's.", "The ground state leaves out spin–orbit coupling, which may narrow its gap."], "caution": "Some of these results are doubtful; see the notes after them.", "structure": {"cell": {"a": 4.096, "b": 15.205, "c": 10.367}, "sites": [["Cs", "4c", 0, 0.2605, 0.25], ["Au", "4c", 0, 0.5553, 0.25], ["Pu", "4a", 0, 0, 0], ["S", "4c", 0, 0.9469, 0.25], ["S", "8f", 0, 0.3839, 0.5367]], "relaxed_in": "r²SCAN+rVV10", "starting_structure": "a calculated one from the Alexandria database"}, "values": {"magnetic_order": "ferromagnetic", "kind_of_order_is_decided_in_this_method": false, "net_moment_μB_per_formula_unit": 4.0, "magnetisation_T": 0.29, "site_moments_μB": {"Au": -0.07, "Pu": 4.14, "S1": -0.12, "S2": -0.09}, "list_of_orders": [{"order": "spins opposed in none of the Pu–Pu pairs at 4.10 Å, none at 5.18 Å and all at 7.87 Å", "energy_meV_per_magnetic_atom": -0.2}, {"order": "parallel spins", "energy_meV_per_magnetic_atom": 0}, {"order": "spins opposed in none of the Pu–Pu pairs at 4.10 Å, half at 5.18 Å and all at 7.87 Å", "energy_meV_per_magnetic_atom": 14.8}, {"order": "spins opposed in none of the Pu–Pu pairs at 4.10 Å, half at 5.18 Å and none at 7.87 Å", "energy_meV_per_magnetic_atom": 15.0}, {"order": "spins opposed in none of the Pu–Pu pairs at 4.10 Å, all at 5.18 Å and all at 7.87 Å", "energy_meV_per_magnetic_atom": 28}]}, "ground_state": {"method": "r²SCAN+rVV10", "program": "dft", "energy_above_hull_meV_per_atom": 0}, "notes_on_the_results": {"notes": ["By their coarse meshes of k-points, the list's energies can be several meV off.", "The magnetic order is undecided, since the lowest states are too close to rank with confidence. One of them has opposed spins and no net moment, and the values are for another. The pairs that S bridges at over 140° are Pu–S–Pu at 5.18 Å (145°).", "No state is clearly lower than this one, of those found from nine collinear starts. The list's distances and energies, per Pu, are from rougher runs with fewer k-points, on the structure relaxed from parallel spins. With the full k-points, and relaxed only where that promised a gain, the best other state lies 0.2 meV per Pu lower. That is so slight that parallel spins are shown by convention. The list leaves out further states, from +17.5 up.", "Its bands and formation energy have no values with spin–orbit coupling, since the further runs for that didn't find the crystal's gap again, even without the coupling.", "The sizes of their spin moments in μB with the coupling, and in brackets without it, are: Pu 3.93 (4.14), net 3.86 (4.00) per formula unit."]}}